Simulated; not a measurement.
{"formula": "MgRhF6", "space_group": "R-3", "property": "band gap", "method": {"name": "HSE06, without phonons or spin–orbit coupling", "program": "dft", "known_error": "In our one test on a magnet of a 4d or 5d metal HSE06's gap was about 2 eV wider than the measured one, and in 44 magnetic insulators of 3d metals it missed by 0.7 eV on average."}, "notes": ["The least direct gap is taken within one spin.", "HSE06's band edges were sought on its k-mesh, at points where the ground state's bands lie at or near their edges, and where its own levels pointed to a narrower gap. So a place that symmetry doesn't fix is usually taken from those bands, and is only rough.", "An atomic sphere holds only a third to three quarters of a 4d or 5d ion's spin.", "Coordinates of k are in the reciprocal axes of the conventional cell.", "The remaining notes are on the crystal's structure and ground state.", "r²SCAN can choose the wrong magnetic order, or give one to a crystal that really has none."], "caution": "The crystal's structure or ground state is in some doubt; see the notes after the results.", "structure": {"cell": {"a": 4.996, "c": 13.551}, "sites": [["Mg", "3a", 0, 0, 0], ["Rh", "3b", 0, 0, 0.5], ["F", "18f", 0.0089, 0.3707, 0.2491]], "relaxed_in": "r²SCAN", "starting_structure": "a calculated one from the Materials Project"}, "values": {"band_gap_eV": 2.19, "gap_type": "indirect", "valence_top_at": "near k = (0.37, 0, 1.19)", "conduction_bottom_at": "Γ", "least_direct_gap_eV": 2.32, "least_direct_gap_at": "zone-boundary point k = (0.5, 0, 0.5)", "sizes_of_the_largest_moments_within_atomic_spheres_μB": {"Rh": 0.62}}, "ground_state": {"method": "r²SCAN", "program": "dft", "energy_above_hull_meV_per_atom": 0, "band_gap_eV": 0.33, "magnetic_order": "ferromagnetic", "kind_of_order_is_decided_in_this_method": false}, "notes_on_the_results": {"notes": ["Both edges belong to the minority spin.", "The remaining notes are on the crystal's structure and ground state.", "The magnetic order is undecided, since the lowest states are too close to rank with confidence.", "The gap depends on the order: in r²SCAN and on the same k-points, another state, with opposed spins and no net moment, has a gap that is 0.11 eV wider.", "The ground state leaves out spin–orbit coupling, which is strong on Rh, and can change or remove the moments, and with them the order and any gap."]}, "run_times": {"this_property": ["HSE06 single point with band energies (8 atoms, 81 k-points, bands at 4 k-points, spin-polarised): 11 min on 16 vCPUs (AMD EPYC)."]}}